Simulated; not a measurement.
{"formula": "C3H6KO7P", "space_group": "P2_12_12_1", "property": "relaxed structure and formation energy", "method": {"name": "r²SCAN+rVV10", "program": "dft", "known_error": "On molecular and organic crystals with hydrogen in our tests, none with a Hubbard U, it put 14 formation energies 0.1 eV per atom below their measured enthalpies, and made volumes 5% too small, on average. Its competing phases and elements may have used any of our builds. Put on one zero, their energies agreed within 0.13 meV per atom in nine of ten, but about one magnetic run in fifty ended in another state."}, "notes": ["The hull is built from a list of measured and predicted phases of these elements, in the same method. Most of those were relaxed by a learned potential and then loosely by DFT, which in a few left the potential's cell as it was.", "The formation energy leaves out zero-point energy, which matters with so much hydrogen.", "An organic compound can lie far above the hull and still keep, since its bonds change only over high barriers.", "The groups are judged by their atoms' distances, and leave out bonds to metals.", "A label such as H1 counts that element's sites, in the structure's order.", "The formation energy is relative to bcc K, H₂ molecules, graphite, black P (measured enthalpies usually start from red P or else from white P, which lies higher) and O₂ molecules.", "Our list of phases has no other structure of this formula, so none was compared.", "The gap in r²SCAN+rVV10 is typically 20 to 30% too narrow, by our tests."], "values": {"formation_energy_eV_per_atom": -1.234, "energy_above_hull_meV_per_atom": 125, "cohesive_energy_eV_per_atom": 4.65, "band_gap_eV": 5.32, "gap_is_direct": true, "least_direct_gap_eV": 5.32, "density_g_per_cm3": 1.94, "volume_Å3_per_atom": 10.64, "magnetic_order": "none", "covalent_groups_of_non_metals_per_formula_unit": {"C3H6O7P": 1}, "dimensions_of_bonding": 3, "is_polar": false, "nearest_neighbours_Å": {"H–O": 0.99, "H–C": 1.09, "C–O": 1.22, "P–O": 1.49, "K–O": 2.66}, "neighbours": {"K": "7 O (6 at 2.66 to 2.83 and 1 at 3.26 Å) [1 more O at 3.46 Å]", "H1, H3 and H4": "1 O at 0.99 to 1.02 Å, facing 1 O at 1.53 to 1.67 Å (O–H···O 165 to 174°)", "H2, H5 and H6": "1 C at 1.09 to 1.10 Å", "C1": "2 O at 1.22 and 1.32 Å (124° apart) and 1 C at 1.53 Å", "C2": "1 H at 1.10 Å, 1 O at 1.41 Å and 2 C at 1.51 and 1.53 Å", "C3": "2 H at 1.09 Å (110° apart), 1 O at 1.44 Å and 1 C at 1.51 Å (O–C–C 106°)", "P": "4 O at 1.49 to 1.60 Å", "O1": "1 P at 1.51 Å", "O2": "1 C at 1.22 Å and 1 K at 2.66 Å", "O3 and O5": "1 H at 0.99 to 1.02 Å, 1 C at 1.32 to 1.41 Å and 1 K at 2.79 to 2.80 Å", "O4": "1 P at 1.49 Å and 2 K at 2.68 and 3.26 Å", "O6": "1 C at 1.44 Å, 1 P at 1.60 Å (C–O–P 121°) and 1 K at 2.67 Å", "O7": "1 H at 1.02 Å, 1 P at 1.58 Å and 1 K at 2.83 Å"}, "shortest_distances_of_other_pairs_Å": {"K–C": 3.64, "K–P": 3.65}, "lowest_mixture_of_other_formulas": [{"formula": "KH2PO4", "space_group": "Fdd2", "share_of_atoms": 0.444, "formation_energy_eV_per_atom": -1.998, "structure_is_from": "the Materials Project"}, {"formula": "H2O", "space_group": "R-3", "share_of_atoms": 0.333, "formation_energy_eV_per_atom": -1.067, "structure_is_from": "the Materials Project"}, {"formula": "C", "share_of_atoms": 0.139}, {"formula": "CO2", "space_group": "Pa-3", "share_of_atoms": 0.083, "formation_energy_eV_per_atom": -1.384, "structure_is_from": "the Materials Project"}], "energy_above_that_mixture_meV_per_atom": 125}, "measured": ["Measured at 297 K: a = 7.349 Å, b = 7.535 Å and c = 14.539 Å (Lis and Jerzykiewicz, Acta Crystallographica C, 1995; COD 2003479). The relaxed volume is 4.8% smaller. In the measured cell, the relaxed fractional coordinates put every atom but H within 0.12 Å of its measured place, and every H within 0.26 Å. A measured place of H is often rough, above all where it was found with X-rays, which hardly see H and put it too near the atom that it is bonded to.", "Measured: volume 11.18 Å³/atom (297 K, diffraction)."], "structure": {"cell": {"a": 7.17, "b": 7.425, "c": 14.395}, "sites": [["K", "4a", 0.1004, 0.0029, 0.1837], ["H", "4a", 0.0652, 0.7125, 0.7018], ["H", "4a", 0.06, 0.5209, 0.9875], ["H", "4a", 0.1033, 0.0937, 0.3818], ["H", "4a", 0.1303, 0.7781, 0.5533], ["H", "4a", 0.1449, 0.8371, 0.9648], ["H", "4a", 0.2148, 0.4306, 0.5349], ["C", "4a", 0.0755, 0.7171, 0.8355], ["C", "4a", 0.2061, 0.7348, 0.9189], ["C", "4a", 0.2032, 0.5583, 0.9713], ["P", "4a", 0.2345, 0.2185, 0.9177], ["O", "4a", 0.0308, 0.1911, 0.8938], ["O", "4a", 0.0903, 0.1865, 0.6544], ["O", "4a", 0.1082, 0.2243, 0.395], ["O", "4a", 0.1266, 0.8753, 0.3573], ["O", "4a", 0.1581, 0.7332, 0.7542], ["O", "4a", 0.2114, 0.5733, 0.411], ["O", "4a", 0.2471, 0.831, 0.5238]], "relaxed_in": "r²SCAN+rVV10", "before_relaxation": {"source": "a measured one from the Crystallography Open Database", "space_group": "P2_12_12_1", "cell": {"a": 7.349, "b": 7.535, "c": 14.539}, "sites": [["K", "4a", 0.1084, 0.0064, 0.1824], ["H", "4a", 0.073, 0.713, 0.7109], ["H", "4a", 0.088, 0.514, 0.9889], ["H", "4a", 0.107, 0.119, 0.3766], ["H", "4a", 0.141, 0.794, 0.5467], ["H", "4a", 0.163, 0.818, 0.9532], ["H", "4a", 0.209, 0.429, 0.5206], ["C", "4a", 0.079, 0.7108, 0.8347], ["C", "4a", 0.2117, 0.7317, 0.915], ["C", "4a", 0.2159, 0.5594, 0.9691], ["P", "4a", 0.2393, 0.223, 0.9166], ["O", "4a", 0.0398, 0.2, 0.8946], ["O", "4a", 0.0803, 0.1764, 0.6522], ["O", "4a", 0.1091, 0.2249, 0.3879], ["O", "4a", 0.1285, 0.8726, 0.3563], ["O", "4a", 0.1522, 0.7326, 0.7529], ["O", "4a", 0.2036, 0.5731, 0.4092], ["O", "4a", 0.2403, 0.8257, 0.5215]]}}, "notes_on_the_results": {"notes": ["DFT reaches this structure both by itself and after a learned potential has taken the relaxation's first steps. No distortion of lower symmetry was looked for, except any that an order of spins or orbitals brings, so the crystal may be unstable against one.", "No moments survive from a start with parallel spins.", "The band gap is direct, at Γ."]}, "run_times": {"relaxation_and_ground_state": ["The learned potential PET-MAD, first guess at the structure, which DFT may not use (72 atoms): 31 s on 4 vCPUs (AMD EPYC).", "r²SCAN+rVV10 single point, 3 runs (72 atoms): from 33 s (48 k-points) to 36 s (18 k-points, spin-polarised) on 16 vCPUs (AMD EPYC), summing to 1.7 min.", "r²SCAN+rVV10 relaxation, 2 runs (72 atoms): 36 s (8 k-points, 12 steps) and 66 s (18 k-points, 13 steps) on 16 vCPUs (AMD EPYC).", "r²SCAN+rVV10 single point with band energies, 2 runs (72 atoms, 18 k-points): 37 s (bands at 22 k-points) and 37 s (bands at 15 k-points) on 16 vCPUs (AMD EPYC).", "Together these used 77 vCPU-minutes."]}}